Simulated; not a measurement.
{"formula": "BaAu9In2", "space_group": "R-3m", "property": "Mössbauer parameters", "of": {"nucleus": "197Au"}, "method": {"name": "r²SCAN", "program": "dft", "known_error": "Those of linear gold(I) were 11 to 38% too small, and those of square-planar gold(III) up to 1.9 mm/s off, most of all where the measured one is near zero."}, "notes": ["Spin–orbit coupling is left out, which can move the gradients at and beside Au and In. In our tests it moved some heavy elements' by next to nothing, and Bi's in Bi₂Se₃ by over half."], "structure": {"cell": {"a": 5.754, "c": 26.675}, "sites": [["Ba", "3a", 0, 0, 0], ["Au", "3b", 0, 0, 0.5], ["Au", "6c", 0, 0, 0.3338], ["Au", "18h", 0.1637, 0.8363, 0.2474], ["In", "6c", 0, 0, 0.1478]], "relaxed_in": "r²SCAN", "starting_structure": "a calculated one from the Alexandria database"}, "values": {"sites": {"Au1": {"isomer_shift_mm_per_s": null, "quadrupole_splitting_mm_per_s": -2.65, "Vzz_1e21_V_per_m2": -25.0, "asymmetry": 0, "Vzz_axis": "along c"}, "Au2": {"isomer_shift_mm_per_s": null, "quadrupole_splitting_mm_per_s": -2.9, "Vzz_1e21_V_per_m2": -27.4, "asymmetry": 0, "Vzz_axis": "along c"}, "Au3": {"isomer_shift_mm_per_s": null, "quadrupole_splitting_mm_per_s": -2.3, "Vzz_1e21_V_per_m2": -20.2, "asymmetry": 0.68, "Vzz_axis": "at 39° to its shortest bond (to Au)"}}}, "ground_state": {"method": "r²SCAN", "program": "dft", "energy_above_hull_meV_per_atom": 64, "magnetic_order": "none"}, "notes_on_the_results": {"notes": ["The parameters are for atoms at rest. Velocities are for the γ ray of 77.3 keV. The splitting has the sign of eQVzz, for the ground level's tabulated quadrupole moment Q of +547 mb (Stone, IAEA, INDC(NDS)-0833, 2021). A site's number counts its element's sites in the structure's order.", "At Au1 the isomer shift comes out as +1.10 mm/s.", "At Au2 the isomer shift comes out as +2.27 mm/s.", "At Au3 the isomer shift comes out as +0.79 mm/s.", "By Löwdin's projections in the DFT code, Au1's d orbitals hold 9.72 electrons, and dxy + dx²−y² − (dxz + dyz)/2 − dz² is +0.02, with z along the axis of Vzz; Au2's d orbitals hold 9.73 electrons, and dxy + dx²−y² − (dxz + dyz)/2 − dz² is +0.03, with z along the axis of Vzz; Au3's d orbitals hold 9.73 electrons, and dxy + dx²−y² − (dxz + dyz)/2 − dz² is +0.02, with z along the axis of Vzz. These counts move charge from anions to cations, so they compare only between sites with like neighbours, and to about 0.03 electron. A positive imbalance makes Vzz more positive, but uneven p orbitals, which aren't counted, often outweigh it.", "The isomer shift is against a source in Pt, from the density at the nucleus by a straight line that is fitted to the measured shifts of 12 sites. It misses those by nearly a fifth of their range, so the shift isn't given as a value."]}, "run_times": {"this_property": ["r²SCAN single point with electric field gradients (12 atoms, 864 k-points): 76 s on 4 vCPUs (Intel Xeon).", "r²SCAN single point with electric field gradients on a coarser k-mesh as a check (12 atoms, 392 k-points): 60 s on 4 vCPUs (Intel Xeon).", "r²SCAN single point (12 atoms, 392 k-points): 43 s on 4 vCPUs (Intel Xeon).", "Together these used 12 vCPU-minutes."]}}